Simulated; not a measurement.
{"formula": "Rb2HgZn2Br6", "space_group": "P-1", "property": "relaxed structure and formation energy", "method": {"name": "r²SCAN+rVV10", "program": "our DFT code"}, "notes": ["The values with spin–orbit coupling rest on a further run, with no atom moved. All the others leave it out. In our tests on six compounds, our DFT code and VASP differed by 0.01 eV per atom on average in the coupling's effect on the formation energy.", "The hull is built from a list of measured and predicted phases of these elements, in the same method. Most of those were relaxed by a learned potential and then loosely by DFT, which in a few left the potential's cell as it was.", "A label such as Br1 counts that element's sites, in the structure's order.", "The formation energy is relative to bcc Rb, solid Hg, hcp Zn and solid Br₂.", "Our list of phases has no other structure of this formula, so none was compared.", "The gap of a halide in r²SCAN+rVV10 is typically 25 to 35% too narrow, by our tests."], "caution": "Some of these results are doubtful; see the notes after them.", "structure": {"cell": {"a": 6.106, "b": 7.141, "c": 9.383, "alpha": 67.07, "beta": 91.47, "gamma": 86.64}, "sites": [["Rb", "2i", 0.2153, 0.236, 0.2518], ["Hg", "1a", 0, 0, 0], ["Zn", "2i", 0.3556, 0.3537, 0.6489], ["Br", "2i", 0.2931, 0.4609, 0.8528], ["Br", "2i", 0.24, 0.6285, 0.3936], ["Br", "2i", 0.2766, 0.0329, 0.6524]], "relaxed_in": "r²SCAN+rVV10", "before_relaxation": {"source": "a calculated one from the Alexandria database", "space_group": "P-1", "cell": {"a": 7.031, "b": 7.784, "c": 9.048, "alpha": 70.85, "beta": 89.14, "gamma": 76.93}, "sites": [["Rb", "2i", 0.2776, 0.2497, 0.2338], ["Hg", "1a", 0, 0, 0], ["Zn", "2i", 0.3636, 0.3988, 0.643], ["Br", "2i", 0.245, 0.541, 0.8346], ["Br", "2i", 0.2718, 0.6308, 0.37], ["Br", "2i", 0.2994, 0.1088, 0.6502]]}}, "values": {"formation_energy_eV_per_atom": -1.256, "energy_above_hull_meV_per_atom": 55, "cohesive_energy_eV_per_atom": 2.59, "band_gap_eV": 3.8, "gap_is_direct": false, "least_direct_gap_eV": 3.92, "density_g_per_cm3": 4.34, "volume_Å3_per_atom": 34.15, "magnetic_order": "none", "formation_energy_with_spin_orbit_eV_per_atom": -1.245, "band_gap_with_spin_orbit_eV": 3.75, "least_direct_gap_with_spin_orbit_eV": 3.88, "dimensions_of_bonding": 3, "is_polar": false, "nearest_neighbours_Å": {"Zn–Br": 2.35, "Rb–Br": 3.45, "Hg–Br": 3.64}, "neighbours": {"Rb": "8 Br at 3.45 to 4.00 Å and 1 Hg at 3.65 Å [1 more Br at 4.73 Å]", "Hg": "6 Br (4 at 3.64 and 2 at 3.80 Å) and 2 Rb at 3.65 Å", "Zn": "4 Br at 2.35 to 2.51 Å [ZnBr₄ tetrahedron, angles 95 to 125°]", "Br1": "1 Zn at 2.35 Å, 3 Rb (1 at 3.51, 1 at 3.56 and 1 at 3.73 Å) and 1 Hg at 3.64 Å", "Br2": "2 Zn at 2.49 and 2.51 Å (85° apart), 2 Rb at 3.55 and 4.00 Å and 1 Hg at 3.80 Å", "Br3": "1 Zn at 2.36 Å, 3 Rb (1 at 3.45, 1 at 3.46 and 1 at 3.60 Å) and 1 Hg at 3.64 Å"}, "shortest_distances_of_other_pairs_Å": {"Zn–Zn": 3.38}, "lowest_mixture_of_other_formulas": [{"formula": "Rb2ZnBr4", "space_group": "P2_1/m", "share_of_atoms": 0.636, "formation_energy_eV_per_atom": -1.627, "structure_is_by_analogy": true}, {"formula": "ZnBr2", "space_group": "I4_1/acd", "share_of_atoms": 0.273, "formation_energy_eV_per_atom": -1.011, "structure_is_from": "the Materials Project"}, {"formula": "Hg", "share_of_atoms": 0.091}], "energy_above_that_mixture_meV_per_atom": 55}, "notes_on_the_results": {"notes": ["DFT reaches this structure both by itself and after a learned potential has taken the relaxation's first steps. No distortion of lower symmetry was looked for, except any that an order of spins or orbitals brings, so the crystal may be unstable against one.", "The crystal's relaxation moved far from the starting structure.", "Through its 6 Br, Hg shares edges with 2 Zn, and corners with 4 Zn. Through its 4 Br, Zn shares edges with 1 Hg and 1 Zn, and corners with 2 Hg. That count leaves out Rb.", "No moments survive from a start with parallel spins.", "The band gap is indirect, from the zone-boundary point k = (0, 0, 0.5) to a point near k = (0.06, −0.13, 0.11). At their nearest, the two edges' k-points lie 0.27 Å⁻¹ apart. The least direct gap lies at a point near k = (0, −0.08, 0.27). Here k is in the reciprocal axes of the conventional cell."], "on_the_method": {"known_error": "On compounds with a large volume per atom in our tests, it missed measured formation enthalpies by 0.06 eV per atom and volumes by 1.7% on average. Its competing phases and elements may have used any of our builds. Put on one zero, their energies agreed within 0.13 meV per atom in nine of ten, but about one magnetic run in fifty ended in another state."}}, "run_times": {"relaxation_and_ground_state": ["The learned potential PET-MAD, first guess at the structure, which DFT may not use (11 atoms): 14 s on 4 vCPUs (Intel Xeon).", "Our DFT code, r²SCAN+rVV10 single point, 3 runs (11 atoms): from 5 s (120 k-points) to 10 s (24 k-points, spin-polarised) on 16 vCPUs, summing to 24 s.", "Our DFT code, r²SCAN+rVV10 single point (11 atoms, 24 k-points): 6 s on 4 vCPUs (Intel Xeon).", "Our DFT code, r²SCAN+rVV10 relaxation, 3 runs (11 atoms): from 7 s (24 k-points, 2 steps) to 12 s (18 k-points, 8 steps) on 16 vCPUs, summing to 28 s.", "Our DFT code, r²SCAN+rVV10 single point with band energies, 3 runs (11 atoms, 24 k-points): from 5 s (bands at 23 k-points) to 8 s (bands at 105 k-points) on 16 vCPUs (Intel Xeon), summing to 19 s.", "Our DFT code, r²SCAN+rVV10 single point with band energies (11 atoms, 24 k-points, bands at 15 k-points): 11 s on 4 vCPUs (Intel Xeon).", "Our DFT code, r²SCAN+rVV10+SOC single point with band energies (11 atoms, 24 k-points, bands at 16 k-points): 22 s on 16 vCPUs (Intel Xeon).", "Together these used 27 vCPU-minutes."]}}